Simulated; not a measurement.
{"formula": "ScGaTeO6", "space_group": "P-31c", "property": "orbital make-up of the electronic states", "method": {"name": "r²SCAN, with Löwdin's projections of the states", "program": "our DFT code", "known_error": "In our tests on 61 crystals, our DFT code and VASP agreed within 0.05 eV on a centre and 1 point on a share nine times in ten, but another choice of orbitals often changes a share by 10 to 60% of itself, and typically moves a centre by 0.1 eV, or by 0.3 for an early metal's d and 0.7 for a metal's p."}, "notes": ["Our DFT code projects the states on free atoms' orbitals, made orthogonal by Löwdin's method, and our own script averages over energy, so counts and shares are approximate.", "A shell's centre is the mean energy of the middle 80% of its filled states, over all its element's atoms, and its marks are the means around their 10% and 90% points. Its count includes its share of the bonds, so a formally empty shell has one too.", "What a shell has below the lowest energy that is counted, as in the 2s bands of N, O and F, is left out, so its count can be short.", "Energies are from the valence-band top, and states are counted down to −12 eV, or −17 for Ga 4s and Te 5s. A shell may have gaps between its marks, so its centre is a mean and needn't be a level. Weight in a distant band can pull a mark far out, and the centre too.", "The shares of the highest filled and the lowest empty state are means over any states that are degenerate with them. Those within 0.3 eV can differ, since a flatter band nearby can outweigh that state.", "The rest of the states lies in shells that aren't named, such as most elements' outer s, or in no orbital, as between the atoms. Most metals' empty p shells aren't projected on, so their neighbours' counts and shares take in part of that weight.", "The d shell of Sc is wide enough to take in part of the neighbours' states, so its weight in the filled states can be too high.", "These states are calculated without spin–orbit coupling, which would split Te 5p.", "The remaining notes are on the crystal's structure and ground state.", "The gap in r²SCAN is typically 20 to 30% too narrow, by our tests."], "structure": {"cell": {"a": 5.038, "c": 9.15}, "sites": [["Sc", "2b", 0, 0, 0], ["Ga", "2c", "1/3", "2/3", 0.25], ["Te", "2d", "2/3", "1/3", 0.25], ["O", "12i", 0.0082, 0.3543, 0.6342]], "relaxed_in": "r²SCAN", "starting_structure": "a calculated one from the Alexandria database"}, "values": {"filled_shells": {"Sc 3d": {"electrons_per_atom": 1.0, "centre_eV": -2.7, "lower_mark_eV": -5.5, "upper_mark_eV": -0.7}, "Ga 4s": {"electrons_per_atom": 0.5, "centre_eV": -5.49, "lower_mark_eV": -7.3, "upper_mark_eV": -4.7}, "Ga 4p": {"electrons_per_atom": 0.7, "centre_eV": -3.57, "lower_mark_eV": -5.4, "upper_mark_eV": -1.9}, "Te 5s": {"electrons_per_atom": 0.7, "centre_eV": -9.05, "lower_mark_eV": -9.3, "upper_mark_eV": -8.6}, "Te 5p": {"electrons_per_atom": 1.2, "centre_eV": -5.09, "lower_mark_eV": -5.6, "upper_mark_eV": -3.5}, "O 2p": {"electrons_per_atom": 5.0, "centre_eV": -2.25, "lower_mark_eV": -5.4, "upper_mark_eV": -0.3}}, "shares_within_0.3_eV_of_the_valence_band_top_percent": {"O 2p": 96, "Sc 3d": 2, "the rest": 1}, "shares_within_0.3_eV_of_the_conduction_band_bottom_percent": {"Sc 3d": 45, "O 2p": 25, "Te 5s": 23, "Ga 4s": 1, "the rest": 6}, "shares_of_the_highest_filled_state_percent": {"O 2p": 98, "Sc 3d": 1, "the rest": 1}, "shares_of_the_lowest_empty_state_percent": {"Sc 3d": 48, "O 2p": 23, "Te 5s": 23, "the rest": 6}}, "ground_state": {"method": "r²SCAN", "program": "our DFT code", "energy_above_hull_meV_per_atom": 23, "magnetic_order": "none"}, "run_times": {"this_property": ["Our DFT code, r²SCAN single point with density of states (18 atoms, 108 k-points, 1,014-point k-mesh for the density of states): 17 s on 16 vCPUs (AMD EPYC)."]}}